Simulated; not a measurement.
{"fragment": "CH2C(CH)OH", "formula": "C3H4O", "face": "Ru(10-15)", "about": "Part of a network of reactions for the thermal atomic layer deposition of Ru on itself. The slab was cut from the crystal at rev-vdW-DF2's lattice (a = 2.711, c = 4.276 Å), and is 7.2 Å thick, with its lowest 50% of atoms held. It has narrow (0001) terraces, between steps of both close-packed sorts. In rev-vdW-DF2's tests of this slab with Cl, CO and an adatom, a finer k-mesh than the energies' moved an energy of adsorption by up to 0.01 eV (0.6%), a wider cell (where the site was the same) by 0.01 eV (0.6%), and more held layers by 0.13 eV (7.0%), where the percentages are of those energies' mean size.", "method": "Plane-wave PAW DFT. rev-vdW-DF2 made the structures and vibrations, from starts that learned potentials proposed, and r²SCAN+rVV10, optB88-vdW and RPBE are single points on those structures. optB88-vdW is close kin to rev-vdW-DF2, so their agreement shows little, and RPBE has no dispersion, so it binds large fragments too weakly. A star marks what is adsorbed. Each fragment is alone in its cell on a clean face, where a film that grows is crowded and rough. Energies are electronic, with no zero-point energy unless they say so. The slab is Ru80, with its lowest 40 atoms held, in a cell of 1.35 nm² by 22.5 Å, with a dipole correction. Its k-mesh is 2×2 shifted for structures and 3×3 for energies, which are extrapolated from a Gaussian smearing of 0.2 eV. Each energy had a search for lower electronic states. rev-vdW-DF2's also tested for a magnet, and the other methods have spin only where it found one. Free molecules and solids were relaxed in rev-vdW-DF2 too, in cells and meshes of their own, and each method has one cutoff for them and the slab. Atoms count as bonded within 1.22 times the sum of their covalent radii plus 0.1 Å, and hollows of different stacking aren't told apart. Wavenumbers are with the slab held still, so by the reduced mass the stretch of a bond to one of its atoms is too low, by up to about half where that atom is much the lighter.", "search": "The learned potential PET-MAD relaxed 112 starts, which were made by docking it at random sites. It then tried 64 changes to the lowest. Another learned potential relaxed 144 more starts. DFT relaxed 5 of the proposed structures.", "known_errors": ["Against 9 binding energies of H, O and small molecules on Ru, Rh and Ir, derived from measurements, the mean absolute error was 0.33 eV (29% of the mean size) in rev-vdW-DF2, 0.49 (43%) in r²SCAN+rVV10, 0.33 (29%) in optB88-vdW and 0.29 (25%) in RPBE. In rev-vdW-DF2, all of them were too strong. RPBE's error is mostly that of NH₃ and two alkanes, which it binds too weakly or not at all. In rev-vdW-DF2, 7 differences between them of over 0.2 eV (0.61 on average) were 25% off, and 100% had the right sign. So rev-vdW-DF2 missed our pass mark (0.2 eV and 25%, with differences under 50% off and 85% right in sign). Trends between faces are barely tested. No measured case had a halogen, a precursor or a large ligand, or was on Mo or a compound.", "A random 75 early fragments were searched again, about three times as hard and from another seed. In rev-vdW-DF2 that found a state over 0.1 eV lower (3% of a mean formation energy) in 6 of them, by at most 0.8 eV. The larger ones among them had had about 50 to 65 starts on PET-MAD, where later ones have 112."], "formation_energy_eV": {"reaction": "3 CH4(g) + H2O(g) → CH2C(CH)OH* + 5 H2(g)", "rev-vdW-DF2": 2.23, "r²SCAN+rVV10": 2.4, "optB88-vdW": 2.31, "RPBE": 3.9, "range": "1.67 eV, 62% of their mean size (0.17 eV without RPBE)", "signs": "agree"}, "in_rev-vdW-DF2": {"bonded": "C to 3 Ru; C to 1 Ru (×2); O to 1 Ru", "bonds_to_the_slab_Å": {"C1–Ru(s)": [2.06, 2.18, 2.39], "C3–Ru(s)": [2.54], "C4–Ru(s)": [2.15], "O7–Ru(s)": [2.39]}, "own_bonds_Å": {"C1–H2": 1.14, "C1–C3": 1.44, "C3–C4": 1.43, "C4–H5": 1.1, "C4–H6": 1.1, "C3–O7": 1.4, "O7–H8": 1.01}, "bader_charge_e": -0.57, "bader_charges_e": {"C1": -0.38, "H2": 0.0, "C3": 0.41, "C4": -0.15, "H5": 0.06, "H6": 0.04, "O7": -1.08, "H8": 0.54}, "work_function_eV": {"clean": 4.87, "with_it": 4.62}, "d_band_centre_of_the_bonded_atoms_when_clean_eV": -1.45, "largest_move_of_a_slab_atom_Å": 0.13, "wavenumbers_cm-1": "100 158 188 258 342 379 470 528 569 629 666 683 825 873 972 1126 1175 1237 1343 1422 2494 2979 3046 3063", "poses_and_their_eV_above_it_on_the_structures_mesh": [["C to 3 Ru; C to 1 Ru (×2); O to 1 Ru", 0.0], ["C to 3 Ru; H to 1 Ru; C to 2 Ru; C to 1 Ru; O to 1 Ru", 0.09], ["C to 3 Ru; H to 1 Ru (×2); C to 1 Ru; C to 2 Ru", 0.1], ["C to 3 Ru; C to 1 Ru (×2)", 0.16], ["C to 2 Ru; C to 1 Ru (×2)", 0.26]], "structure_Å": "C1 0.00 0.00 0.52; H2 -0.25 -1.00 1.02; C3 1.17 0.54 1.14; C4 2.25 -0.19 1.74; H5 2.80 0.31 2.54; H6 2.04 -1.25 1.93; O7 1.26 1.92 1.33; H8 0.41 2.31 0.94; Ru(s) 0.97 -0.11 -1.44; Ru(s) -1.37 0.98 -0.67; Ru(s) -1.10 -1.71 -0.73; Ru(s) 3.34 0.10 -0.09; Ru(s) 2.95 2.82 -0.10"}, "run_times": ["a search for a fragment's poses with the learned potential PET-MAD (88 atoms): 424 s on 16 vCPUs (AMD EPYC).", "relaxations with a learned potential, and not DFT (88 atoms): 27 s on one shared H100.", "rev-vdW-DF2 relaxation of a slab, 6 runs (80 to 88 atoms): 45 to 366 s each on 16 vCPUs (AMD EPYC, Intel Xeon).", "rev-vdW-DF2 single point on a slab, with a search for lower electronic states, 4 runs (80 to 88 atoms): 29 to 748 s each on 16 vCPUs (AMD EPYC, Intel Xeon).", "r²SCAN+rVV10 single point on a slab, with a search for lower electronic states, 2 runs (80 to 88 atoms): 156 to 220 s each on 16 vCPUs (AMD EPYC).", "optB88-vdW single point on a slab, with a search for lower electronic states, 2 runs (80 to 88 atoms): 54 to 85 s each on 16 vCPUs (AMD EPYC).", "RPBE single point on a slab, with a search for lower electronic states, 2 runs (80 to 88 atoms): 37 to 201 s each on 16 vCPUs (AMD EPYC, Intel Xeon).", "rev-vdW-DF2 force constants of an adsorbate by finite differences in the DFT code, 2 runs (88 atoms): 529 to 833 s each on 16 vCPUs (AMD EPYC, Intel Xeon)."]}